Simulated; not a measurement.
{"fragment": "AlI3", "formula": "AlI3", "covered_by": "Al*, 24 in the cell, or 17.2 a nm²", "face": "Al₃Ta(110)", "about": "Part of a network of reactions for the thermal atomic layer deposition of Al3Ta on itself. The slab was cut from the crystal at rev-vdW-DF2's lattice (a = 3.846, c = 8.550 Å), and is 8.1 Å thick, with its lowest 57% of atoms held and Al outermost. In rev-vdW-DF2 it had the lowest surface energy of 23 endings of 9 low-index faces that aren't polar, each in its smallest cell, at chemical potentials midway between those of the film's equilibria with its two neighbouring solids. In rev-vdW-DF2's tests of this slab with Cl, CO and an adatom, a finer k-mesh than the energies' moved an energy of adsorption by up to 0.01 eV (0.7%), a wider cell (where the site was the same) by 0.01 eV (0.6%), and more held layers by 0.04 eV (2.3%), where the percentages are of those energies' mean size.", "method": "Plane-wave PAW DFT in our DFT code. rev-vdW-DF2 made the structures and vibrations, from starts that learned potentials proposed, and r²SCAN+rVV10, optB88-vdW and RPBE are single points on those structures. optB88-vdW is close kin to rev-vdW-DF2, so their agreement shows little. RPBE has no dispersion, so it binds large fragments too weakly, to the slab and to each other. A star marks what is adsorbed. Energies are electronic, with no zero-point energy unless they say so. PET-MAD ran with D3 dispersion. The slab is Al66Ta18, with its lowest 48 atoms held, in a cell of 1.40 nm² by 27.5 Å, with a dipole correction. Its k-mesh is 2×2 shifted for structures and 3×3 for energies, which are extrapolated from a Gaussian smearing of 0.2 eV. Each energy had a search for lower electronic states. rev-vdW-DF2's also tested for a magnet, and the other methods have spin only where it found one. In a bond or a structure the slab's atoms are marked (s) and the layer's (l), and z is from the slab's highest atom under the layer alone. Atoms count as bonded within 1.22 times the sum of their covalent radii plus 0.1 Å, and hollows of different stacking aren't told apart. Wavenumbers are with the slab held still, so by the reduced mass the stretch of a bond to one of its atoms is too low, by up to about half where that atom is much the lighter. The layer is held still too, so the stretch of a heavy atom's bond to one of its light atoms can be several times too low. The layer serves as the surface. Its atoms stay near their places in the lowest arrangement found in which all touch the slab, and none of the slab's moves by over about 1.8 Å. Each energy is taken against that layer alone. Whatever the equation names is added to the whole layer. Whether such a layer would form, or last at a process's temperature, isn't tested here.", "the_layer_alone_in_rev-vdW-DF2": {"copies_by_their_bonds": {"Al to 1 Al": 12, "Al to 5 Al": 6, "Al to 4 Al and 1 Ta": 6}, "contacts_of_bonding_length_between_copies": {"Al–Al": 72}}, "known_errors": ["Against 9 binding energies of H, O and small molecules on Ru, Rh and Ir, derived from measurements, the mean absolute error was 0.33 eV (29% of the mean size) in rev-vdW-DF2, 0.49 (43%) in r²SCAN+rVV10, 0.33 (29%) in optB88-vdW and 0.29 (25%) in RPBE. In rev-vdW-DF2, all of them were too strong. RPBE's error is mostly that of NH₃ and two alkanes, which it binds too weakly or not at all. In rev-vdW-DF2, 7 differences between them of over 0.2 eV (0.61 on average) were 25% off, and 100% had the right sign. So rev-vdW-DF2 missed our pass mark (0.2 eV and 25%, with differences under 50% off and 85% right in sign). Trends between faces are barely tested. No measured case had a halogen, a precursor or a large ligand, or was on Mo or a compound.", "In all 26 whole reactions that were checked against tabulated enthalpies (of metal halides, carbonyls and RuO₄), all four methods put the way from the gaseous precursor to the film too far uphill, by a mean 1.6 to 1.9 eV a molecule (47% to 57% of the mean size). Their spread doesn't show this error, and how it's shared among the steps is unknown.", "That check is of clean faces. Among spectators only two values were checked, water's binding among O on Ru and CO's barrier to burning among O on Rh (with 0.44 of a layer, against the measured 0.5), and the mean absolute error was 0.18 eV (20% of the mean size) in rev-vdW-DF2, 0.33 (37%) in r²SCAN+rVV10, 0.18 (21%) in optB88-vdW and 0.27 (30%) in RPBE. These are too few for a pass.", "A lower arrangement may exist. A fragment that is no step's reactant has seldom had such a start.", "Of 161 random states and tops on covered faces, a search twice as long from another seed found one lower by over 0.1 eV for 29 (18%), by 1.12 eV at most, and only a higher one for 25. It found one for 1 of the 2 that had none.", "In 14 random cases with no spin in the narrower cells, VASP's r²SCAN+rVV10 gave the saddles' heights over their two ends within 0.008 eV of this program's on average (1.0% of their mean size), and 0.04 eV at worst."], "search": "The learned potential PET-MAD relaxed 112 starts, and then 64 changes to the lowest. The starts brought the free molecule down onto the layer, and as that could bond its centre to the surface, 48 more were docked. Another learned potential relaxed the lowest again, with more starts. DFT relaxed 5 of the proposed structures.", "reaction": "AlI3(g) → AlI3*", "its_energy_eV": {"covered": {"rev-vdW-DF2": -1.58, "r²SCAN+rVV10": -1.42, "optB88-vdW": -1.66, "RPBE": -0.5, "range": "1.16 eV, 90% of their mean size (0.24 eV without RPBE)", "signs": "agree"}, "clean": {"rev-vdW-DF2": -2.66, "r²SCAN+rVV10": -2.75, "optB88-vdW": -2.6, "RPBE": -1.57}}, "rise_from_the_clean_face_eV": {"rev-vdW-DF2": 1.09, "r²SCAN+rVV10": 1.32, "optB88-vdW": 0.94, "RPBE": 1.08, "range": "0.38 eV, 34% of their mean size (0.38 eV without RPBE)", "signs": "agree"}, "in_rev-vdW-DF2": {"bonded": "Al to 2 Al; I to 1 Al (×2)", "bonded_on_the_clean_face": "Al to 4 Al and 1 Ta; I to 2 Al; I to 1 Al (×2)", "bonds_to_the_slab_Å": {"Al1–Al(l)": [2.79, 2.79], "I3–Al(l)": [3.11], "I4–Al(l)": [3.03]}, "own_bonds_Å": {"Al1–I2": 2.55, "Al1–I3": 2.64, "Al1–I4": 2.66}, "bader_charge_e": -0.73, "bader_charges_e": {"Al1": 1.31, "I2": -0.69, "I3": -0.68, "I4": -0.68}, "work_function_eV": {"the_layer_alone": 4.35, "with_it": 4.81}, "wavenumbers_cm-1": "17 20 27 30 39 53 59 59 100 246 253 317", "structure_Å": "Al1 0.00 0.00 4.92; I2 -0.03 2.13 6.32; I3 2.00 -1.59 5.59; I4 -2.00 -1.62 5.58; Al(l) -1.41 0.96 2.73; Al(l) 1.42 0.97 2.72; Al(l) 1.35 -3.17 2.99; Al(l) -1.37 -3.13 3.02"}, "run_times": ["a search for a fragment's layers with the learned potential PET-MAD (114 atoms): 2,377 s on 16 vCPUs (AMD EPYC).", "anneals by molecular dynamics, and relaxations with a learned potential, and not DFT (108 atoms): 143 s on one shared H100.", "relaxations with a learned potential, and not DFT, 2 runs (108 to 112 atoms): 1 to 34 s each on one shared H100.", "rev-vdW-DF2 relaxation of a slab in our DFT code, 7 runs (108 to 112 atoms): 69 to 748 s each on 16 vCPUs (AMD EPYC, Intel Xeon).", "rev-vdW-DF2 single point on a slab in our DFT code, with a search for lower electronic states, 4 runs (108 to 112 atoms): 64 to 910 s each on 16 vCPUs (AMD EPYC, Intel Xeon).", "a search for a fragment's poses with the learned potential PET-MAD (112 atoms): 562 s on 16 vCPUs (AMD EPYC).", "r²SCAN+rVV10 single point on a slab in our DFT code, with a search for lower electronic states, 2 runs (108 to 112 atoms): 146 to 182 s each on 16 vCPUs (AMD EPYC).", "optB88-vdW single point on a slab in our DFT code, with a search for lower electronic states, 2 runs (108 to 112 atoms): 74 to 197 s each on 16 vCPUs (Intel Xeon).", "RPBE single point on a slab in our DFT code, with a search for lower electronic states, 2 runs (108 to 112 atoms): 78 to 95 s each on 16 vCPUs (Intel Xeon).", "rev-vdW-DF2 force constants of an adsorbate by finite differences in our DFT code (112 atoms): 484 s on 16 vCPUs (Intel Xeon)."]}